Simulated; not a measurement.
{"material": "amorphous SiO₂/largely crystalline HfO₂ with an oxide layer of 50% Mg and 50% W, at 3.6×10¹⁴ cations/cm²", "family": "thinner and thicker dipole layers between amorphous silica and largely crystalline hafnia", "design": {"dopant": "Mg", "codopant": "W", "share": 50, "cations": 4}, "added_cations_1e14_per_cm2": {"Mg": 1.81, "W": 1.81}, "method": "Learned potentials made this structure. NEP89 quenched the two films, and PET-MAD relaxed them, and then, with every mass set to 25 u, melted the middle of the stack at 5000 K, held it at 3200 K for 4.5 ps, cooled it to 1400 K in 9 ps and then to 100 K, and relaxed it. r²SCAN at 500 eV (PAW, Γ point, dipole correction) then relaxed it for up to 12 steps, towards 0.12 eV/Å. Atoms tagged 0 stayed where the potentials put them, and those tagged 2 moved as one body. The undoped stacks' and crystalline oxides' values were calculated beforehand in the DFT code, with the same PAW files. A threshold shift is the vacuum step of a blank, which is the same stack with a layer of HfO₂, less this stack's. The blank's layer has as many cations as this one. What HSE06 adds to the blank is taken from a blank with eight. No cell was tested for whether bonds still join the silica to the hafnia.", "check_against_measurements": "At this dose the method failed its check. With La, Al and Y, mean shifts from the blank were 0.165 V off, where predicting no shift gives 0.166, though the three came out in the measured order. From the stack with no layer, which wasn't the check's zero, they were 0.05 V off. The measured values were interpolated or scaled from other doses, and the other elements and quantities are unchecked at this one. Measured with Mg alone, in other stacks: −0.2 V (Ritzenthaler et al., ICICDT 2015) and −0.5 V (Sato et al., VLSI Symposium 2008), both at unknown doses. No measured shift was compared for W.", "limits": "There is no silicon channel, gate metal or fixed charge, and the layer was put at the interface by hand. The potentials have no explicit long-range electrostatics. PET-MAD's energies favour large dipoles more than r²SCAN's do, so it probably exaggerates differences between layers. The slab's free faces can set its gap. The melt's height is fixed by an assumed volume for each oxide, which the added thickness mostly repeats.", "note": "This is one small glass. Its step scatters from glass to glass by 0.6 to 1.2 V, depending on the layer, so only the mean of many is a prediction. A state's shares are as the DFT code divides it among the atoms, and another division would give other shares.", "zero_of_the_shifts": "The blank only adds HfO₂ to HfO₂, which should shift nothing, yet its vacuum step lies 0.21 ± 0.05 V from that of the stack with no layer, for an unknown cause. So the zero of these shifts is unsure by about that much, and those from the blank were mostly more negative than the measured ones.", "threshold_shift_of_all_cells_V": {"mean": -0.209, "standard_error": 0.069, "cells": 128, "mean_from_the_stack_with_no_layer": 0.004}, "r2SCAN": {"vacuum_step_hafnia_less_silica_eV": -0.771, "slab_gap_eV": 3.14, "highest_filled_state_shares": {"O": 0.95, "Si": 0.0, "Hf": 0.05, "Mg": 0.0, "W": 0.0}, "lowest_empty_state_shares": {"O": 0.36, "Si": 0.02, "Hf": 0.03, "Mg": 0.0, "W": 0.59}, "threshold_shift_V": -1.184, "largest_force_left_eV_per_angstrom": 0.077, "dopants": {"Mg": {"effective_coordination_number": 3.37, "oxygen_bond_angstrom": 1.981, "share_of_its_oxygens_on_Si": 0.62, "share_of_its_oxygens_on_Hf": 0.25}, "W": {"effective_coordination_number": 4.4, "oxygen_bond_angstrom": 1.823, "share_of_its_oxygens_on_Si": 0.4, "share_of_its_oxygens_on_Hf": 0.4}}, "Si_O_Si_bridges": 43, "oxygens_on_one_Si": 9, "O_O_bonds": 0}, "structure_from_the_learned_potentials": {"cell_angstrom": [10.5, 10.5, 28.0], "elements": "O O O O O Si O Si O O O O Si O Si O Si O Si O O O O Si O Si Si Si O Si O O O Si O Si Si O Si Si O O Si O O Si O Si O O O O O O O Si Si O O O O Si O O O O O O Si O O Si O O O O Hf O Hf Hf Hf Hf O O O O O O O Hf O O O O O O Hf O Hf Hf O O O O O O Hf O O O O Hf O Hf O O O Hf O Hf O O O O Hf O O O O O Hf Hf Hf O O Hf Hf O O Hf O Hf Hf Hf Mg O O O W O O O O Mg W O", "tags": "111010001010100110011111111010010001111111010010001100111010000001000010112111222221212221211121221211112122112121212222221122122212111112112112111111111111", "positions_angstrom": [[4.448, 1.5, 10.598], [2.474, 7.866, 10.194], [5.685, 9.134, 12.634], [7.817, 4.798, 8.175], [0.088, 4.021, 12.296], [1.522, 1.25, 6.424], [5.402, 3.393, 7.918], [4.64, 0.647, 6.555], [2.341, 2.15, 15.268], [2.52, 8.545, 5.604], [4.427, 4.516, 9.938], [1.077, 5.396, 6.905], [4.498, 0.248, 9.585], [9.558, 6.74, 8.136], [8.636, 4.002, 7.018], [9.239, 1.211, 9.496], [2.239, 7.434, 11.748], [3.071, 0.876, 6.31], [10.462, 2.067, 8.777], [3.532, 1.068, 13.081], [1.262, 8.39, 12.677], [7.406, 6.189, 10.127], [1.85, 10.117, 14.586], [10.307, 5.45, 11.569], [0.947, 1.598, 13.046], [9.841, 1.156, 13.629], [2.275, 1.083, 14.118], [1.106, 8.886, 6.321], [9.059, 6.31, 12.206], [4.436, 5.568, 5.923], [0.708, 10.421, 5.861], [0.701, 2.571, 10.176], [4.964, 9.688, 5.921], [10.241, 6.297, 6.716], [1.336, 2.779, 5.818], [6.532, 9.544, 11.302], [5.19, 7.631, 13.116], [7.216, 0.474, 11.158], [3.912, 2.186, 11.947], [8.318, 1.618, 10.82], [3.698, 7.306, 12.491], [9.792, 5.189, 10.046], [2.011, 4.146, 6.451], [9.225, 1.622, 12.198], [1.316, 8.785, 7.948], [4.153, 4.334, 8.402], [2.595, 3.101, 11.806], [5.995, 3.208, 6.394], [0.04, 7.7, 5.938], [4.352, 5.691, 7.544], [1.273, 6.129, 11.628], [5.177, 3.043, 12.516], [7.597, 3.036, 6.288], [9.241, 5.176, 6.049], [2.973, 10.245, 9.444], [1.006, 2.819, 11.741], [7.656, 6.89, 11.624], [9.753, 3.099, 7.76], [7.75, 8.458, 11.241], [5.626, 4.54, 5.529], [3.855, 8.33, 7.843], [4.02, 8.399, 6.213], [4.667, 7.1, 5.477], [5.421, 1.825, 5.789], [1.115, 1.322, 7.969], [5.432, 9.525, 10.103], [2.792, 3.655, 7.804], [5.012, 0.698, 8.139], [2.661, 8.774, 8.865], [3.067, 4.83, 5.409], [7.518, 3.772, 14.034], [8.626, 5.834, 9.104], [7.512, 0.896, 16.899], [5.836, 0.558, 18.945], [2.278, 2.232, 22.59], [6.084, 3.654, 17.887], [5.612, 7.338, 16.673], [5.717, 5.906, 18.975], [7.528, 8.63, 22.163], [2.276, 6.044, 21.068], [0.527, 8.631, 22.166], [0.528, 3.38, 22.165], [7.528, 7.157, 20.775], [2.274, 4.074, 17.334], [0.527, 9.882, 20.581], [3.943, 2.62, 18.32], [0.528, 1.908, 20.775], [5.778, 7.485, 22.589], [0.528, 4.632, 20.582], [4.062, 4.618, 18.409], [9.275, 9.924, 22.536], [9.302, 8.59, 18.468], [2.298, 5.863, 18.94], [7.476, 6.271, 16.897], [9.276, 2.232, 22.589], [0.577, 0.629, 16.914], [4.028, 8.63, 22.166], [7.526, 1.907, 20.775], [5.559, 1.805, 17.363], [5.776, 6.044, 21.067], [7.745, 8.811, 16.441], [3.997, 0.567, 16.934], [9.307, 5.904, 18.941], [5.842, 8.636, 18.278], [2.277, 7.483, 22.591], [0.636, 8.609, 16.569], [5.776, 0.794, 21.065], [9.277, 7.483, 22.59], [8.92, 3.739, 17.576], [4.127, 5.956, 16.859], [4.025, 4.63, 20.584], [0.57, 9.776, 18.402], [7.527, 9.881, 20.579], [2.304, 7.088, 17.112], [4.025, 9.88, 20.582], [2.266, 0.536, 18.931], [2.275, 9.925, 22.539], [2.276, 0.795, 21.066], [0.527, 7.158, 20.776], [9.277, 0.795, 21.064], [5.777, 2.234, 22.59], [5.776, 4.676, 22.541], [9.239, 0.62, 18.858], [9.75, 7.586, 14.784], [7.527, 3.379, 22.166], [4.027, 1.908, 20.776], [3.843, 8.421, 16.778], [4.027, 7.156, 20.779], [7.525, 4.631, 20.582], [2.274, 4.674, 22.542], [7.51, 4.934, 18.434], [9.277, 6.044, 21.066], [7.558, 9.79, 18.342], [9.492, 1.89, 15.018], [7.004, 0.954, 13.958], [9.448, 1.866, 17.126], [3.955, 9.669, 18.39], [9.276, 4.673, 22.539], [2.187, 8.504, 18.611], [2.259, 2.001, 17.3], [5.778, 9.925, 22.538], [0.514, 4.651, 18.38], [9.268, 7.324, 16.888], [4.027, 3.379, 22.166], [7.993, 10.213, 15.129], [0.425, 6.076, 16.927], [9.712, 10.078, 13.984], [7.622, 3.018, 10.63], [6.301, 2.588, 13.954], [0.518, 2.665, 18.222], [5.403, 7.526, 14.693], [1.997, 7.272, 14.946], [5.358, 2.648, 15.451], [6.311, 4.173, 10.015], [0.792, 8.5, 14.527], [6.3, 6.59, 12.435]]}, "structure_after_r2SCAN": {"cell_angstrom": [10.5, 10.5, 28.0], "elements": "O O O O O Si O Si O O O O Si O Si O Si O Si O O O O Si O Si Si Si O Si O O O Si O Si Si O Si Si O O Si O O Si O Si O O O O O O O Si Si O O O O Si O O O O O O Si O O Si O O O O Hf O Hf Hf Hf Hf O O O O O O O Hf O O O O O O Hf O Hf Hf O O O O O O Hf O O O O Hf O Hf O O O Hf O Hf O O O O Hf O O O O O Hf Hf Hf O O Hf Hf O O Hf O Hf Hf Hf Mg O O O W O O O O Mg W O", "tags": "111010001010100110011111111010010001111111010010001100111010000001000010112111222221212221211121221211112122112121212222221122122212111112112112111111111111", "positions_angstrom": [[4.381, 1.672, 10.462], [2.5, 7.864, 10.175], [5.76, 9.321, 12.65], [7.817, 4.798, 8.175], [0.106, 4.196, 12.264], [1.522, 1.25, 6.424], [5.402, 3.393, 7.918], [4.64, 0.647, 6.555], [2.415, 2.63, 15.018], [2.52, 8.545, 5.604], [4.368, 4.553, 9.94], [1.077, 5.396, 6.905], [4.44, 0.329, 9.576], [9.558, 6.74, 8.136], [8.636, 4.002, 7.018], [9.244, 1.222, 9.471], [2.246, 7.636, 11.761], [3.071, 0.876, 6.31], [10.462, 2.067, 8.777], [3.684, 1.497, 12.965], [1.312, 8.762, 12.514], [7.405, 6.238, 10.121], [1.984, 10.506, 14.423], [10.299, 5.646, 11.604], [1.04, 1.854, 12.891], [9.939, 1.508, 13.504], [2.399, 1.467, 13.964], [1.106, 8.886, 6.321], [9.031, 6.496, 12.199], [4.436, 5.568, 5.923], [0.708, 10.421, 5.861], [0.697, 2.691, 10.109], [4.964, 9.688, 5.921], [10.241, 6.297, 6.716], [1.336, 2.779, 5.818], [6.537, 9.689, 11.274], [5.214, 7.825, 13.104], [7.219, 0.613, 11.116], [3.948, 2.541, 11.732], [8.326, 1.736, 10.747], [3.71, 7.53, 12.492], [9.816, 5.311, 10.087], [2.011, 4.146, 6.451], [9.291, 1.8, 12.066], [1.316, 8.785, 7.948], [4.153, 4.334, 8.402], [2.607, 3.418, 11.645], [5.995, 3.208, 6.394], [0.04, 7.7, 5.938], [4.352, 5.691, 7.544], [1.235, 6.36, 11.763], [5.265, 3.428, 12.168], [7.597, 3.036, 6.288], [9.241, 5.176, 6.049], [2.941, 10.263, 9.433], [1.039, 3.055, 11.631], [7.639, 7.034, 11.567], [9.753, 3.099, 7.76], [7.728, 8.585, 11.136], [5.626, 4.54, 5.529], [3.855, 8.33, 7.843], [4.02, 8.399, 6.213], [4.667, 7.1, 5.477], [5.421, 1.825, 5.789], [1.115, 1.322, 7.969], [5.378, 9.642, 10.148], [2.792, 3.655, 7.804], [5.012, 0.698, 8.139], [2.661, 8.774, 8.865], [3.067, 4.83, 5.409], [7.662, 4.167, 13.574], [8.626, 5.834, 9.104], [7.592, 1.398, 16.612], [5.937, 1.183, 18.674], [2.369, 2.86, 22.315], [6.147, 4.191, 17.691], [5.74, 7.795, 16.655], [5.815, 6.534, 18.636], [7.618, 9.257, 21.888], [2.367, 6.671, 20.793], [0.618, 9.258, 21.891], [0.619, 4.007, 21.89], [7.619, 7.784, 20.5], [2.356, 4.613, 17.112], [0.618, 10.509, 20.306], [4.033, 3.151, 18.004], [0.619, 2.536, 20.5], [5.869, 8.112, 22.314], [0.619, 5.259, 20.308], [4.138, 5.144, 18.161], [9.366, 10.551, 22.261], [9.38, 9.179, 18.253], [2.379, 6.431, 18.685], [7.602, 6.731, 16.644], [9.367, 2.86, 22.314], [0.653, 1.162, 16.658], [4.119, 9.257, 21.891], [7.617, 2.535, 20.5], [5.654, 2.358, 17.063], [5.868, 6.671, 20.792], [7.736, 9.259, 16.284], [4.122, 1.1, 16.634], [9.388, 6.498, 18.653], [5.92, 9.224, 18.171], [2.368, 8.111, 22.316], [0.663, 9.132, 16.355], [5.867, 1.422, 20.79], [9.368, 8.11, 22.316], [8.994, 4.269, 17.321], [4.165, 6.461, 16.646], [4.116, 5.257, 20.309], [0.651, 10.336, 18.158], [7.618, 10.508, 20.304], [2.422, 7.625, 16.888], [4.116, 10.507, 20.307], [2.357, 1.129, 18.656], [2.366, 10.552, 22.264], [2.367, 1.422, 20.791], [0.618, 7.785, 20.501], [9.368, 1.422, 20.789], [5.868, 2.861, 22.315], [5.867, 5.303, 22.266], [9.309, 1.217, 18.599], [9.821, 7.971, 14.603], [7.618, 4.007, 21.891], [4.118, 2.535, 20.501], [3.995, 8.933, 16.597], [4.118, 7.784, 20.504], [7.616, 5.258, 20.307], [2.365, 5.302, 22.267], [7.609, 5.437, 18.175], [9.368, 6.672, 20.791], [7.631, 10.355, 18.122], [9.58, 2.39, 14.78], [7.03, 1.382, 13.761], [9.523, 2.396, 16.87], [4.047, 10.248, 18.138], [9.368, 5.3, 22.264], [2.274, 9.094, 18.36], [2.33, 2.549, 17.038], [5.868, 10.553, 22.264], [0.611, 5.2, 18.132], [9.356, 7.815, 16.734], [4.118, 4.007, 21.892], [7.962, 10.614, 14.941], [0.533, 6.608, 16.702], [9.788, 10.46, 13.951], [7.638, 3.134, 10.544], [6.401, 3.032, 13.645], [0.588, 3.221, 17.934], [5.492, 7.724, 14.651], [2.081, 7.731, 14.784], [5.526, 3.29, 15.158], [6.216, 4.34, 10.369], [0.833, 8.926, 14.369], [6.26, 6.755, 12.351]]}, "run_times": ["melt and quench of 2 cells with the learned potential PET-MAD, 64 runs (156 atoms): 2,168 to 6,032 s each on 4 vCPUs (AMD EPYC, Intel Xeon).", "r²SCAN relaxation, 128 runs (156 atoms): 76 to 901 s each on 16 vCPUs (AMD EPYC, Intel Xeon).", "HSE06 single point, 4 runs (156 atoms): 387 to 695 s each on 16 vCPUs (AMD EPYC)."]}